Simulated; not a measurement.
{"formula": "Sc3FeAl3Si2", "space_group": "P-62m", "property": "magnetic ordering temperature, exchange couplings and magnons", "method": {"name": "r²SCAN linear response, with a classical Monte Carlo", "program": "The DFT code and UppASD 6.0.2"}, "notes": ["The spins are turned slightly, with all the electrons free to relax, and the energy is mapped on E = −Σ J e·e over pairs of unit vectors, so a positive J favours parallel spins.", "The Curie–Weiss temperature is much rougher than an ordering temperature, and can have the wrong sign where couplings compete.", "A coupling's neighbours are the number of such pairs that an atom of its first site has, on average.", "The remaining notes are on the crystal's structure and ground state.", "r²SCAN can give a metal moments that are too large, or that the real one lacks, and can choose the wrong order."], "caution": "Some of these results are doubtful; see the notes after them.", "structure": {"cell": {"a": 6.581, "c": 3.992}, "sites": [["Sc", "3f", 0.4143, 0, 0], ["Fe", "1a", 0, 0, 0], ["Al", "3g", 0.7647, 0, 0.5], ["Si", "2d", "1/3", "2/3", 0.5]], "relaxed_in": "r²SCAN", "starting_structure": "a calculated one from the Open Quantum Materials Database"}, "values": {"neel_temperature_K": 148, "mean_field_temperature_K": 525, "curie_weiss_temperature_K": -596, "model_keeps_the_order": true, "magnon_bandwidth_meV": 161, "fastest_magnon_speed_km_per_s": 95, "slowest_magnon_speed_km_per_s": 30, "mean_spins_by_hirshfeld_partitioning_μB": {"Fe": 1.63}, "chief_couplings": [{"pair": "Fe–Fe", "distance_Å": 3.99, "neighbours": 2, "spins": "opposed", "J_meV": -68.7}, {"pair": "Fe–Fe", "distance_Å": 7.98, "neighbours": 2, "spins": "parallel", "J_meV": -3.8}, {"pair": "Fe–Fe", "distance_Å": 12.08, "neighbours": 12, "spins": "opposed", "J_meV": -0.7}]}, "ground_state": {"method": "r²SCAN", "program": "dft", "energy_above_hull_meV_per_atom": 0, "magnetic_order": "antiferromagnetic"}, "notes_on_the_results": {"notes": ["In this calculation it is a metal. The moment on Sc (0.10 μB) counts as induced, and not as a spin. Induced moments are by Hirshfeld's partitioning. The spins of Fe are given the atoms' own moments, by Hirshfeld's partitioning, since the DFT code's figure for the moment that turns with each is much smaller, or of the other sign. The magnons depend on that choice, and are rough.", "All of one atom's couplings add up to: Fe +136 meV. In such a sum each counts as positive where it favours this order. The model fades them out between 12 and 24 Å, and each sum is of the faded ones, though the chief couplings are given whole. In the model, parallel spins lie 145 meV per spin above this order, with the structure held.", "In the model this order is stable against every small turn, so no spiral, canting or other order lies lower.", "The magnons are from linear spin-wave theory without anisotropy. The higher magnons would be broadened by the electrons' spin flips.", "The response is on a k-mesh of 448 points, with a smearing of 0.1 eV.", "A metal's distant couplings converge slowly. In our test on 142 metals of up to 16 atoms, by the force theorem, a k-mesh 1.5 times as fine, with the couplings faded out by 36 Å, changed the mean-field temperature by a median 1%. It changed those stiffnesses and magnon speeds that we would give as values by a median 3%, and one in ten by over 14%, and it reversed the order's stability against small turns in 9 of the metals."]}, "run_times": {"this_property": ["r²SCAN single point (18 atoms, 4×4×4 k-mesh, spin-polarised, light settings): 18 s on 4 vCPUs (AMD EPYC).", "r²SCAN single point with exchange couplings (18 atoms, 448 k-points, spin-polarised): 8.5 min on 16 vCPUs (Intel Xeon).", "UppASD, classical Heisenberg Monte Carlo temperature scan with the model's ground state and spin waves (2 spins and 390 couplings per cell, supercells of some thousands of spins): 3.5 min on 2 vCPUs (AMD EPYC).", "Together these used 2.4 vCPU-hours."]}}